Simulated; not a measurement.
{"formula": "MgHg3Se4", "space_group": "P-43m", "property": "point defect", "of": {"defect": "Li on Hg's site"}, "method": {"name": "HSE06 supercell at one k-point, with the atoms held where r²SCAN+rVV10 left them after a search in PBEsol, and corrected for its size", "program": "VASP 6.6.1, with our DFT code for the band gap and the permittivities, and pydefect 0.10.1 for the correction"}, "notes": ["This Li has no valence electron left to give once the defect's charge is −1, so at +1 the further holes are on the host's atoms. Only the nearest neighbours are listed, so longer bonds may be left out.", "The remaining notes are on the crystal's structure and ground state.", "The ground state's two gaps alone don't show whether spin–orbit coupling has inverted the bands."], "caution": "Some of these results are doubtful; see the notes after them.", "values": {"host_band_gap_eV": 0.77, "stable_charges": [1, -1], "further_charges_may_be_stable": true, "transition_levels": [{"charges": "+1/-1", "above_valence_band_eV": 0.18, "below_conduction_band_eV": 0.59}]}, "structure": {"cell": {"a": 6.089}, "sites": [["Mg", "1a", 0, 0, 0], ["Hg", "3c", 0, 0.5, 0.5], ["Se", "4e", 0.2437, 0.2437, 0.2437]], "relaxed_in": "r²SCAN+rVV10", "starting_structure": "a calculated one, made by putting other elements into a structure from the Materials Project or the Crystallography Open Database and relaxing it with the learned potential PET-OMat"}, "ground_state": {"method": "r²SCAN+rVV10", "program": "our DFT code", "energy_above_hull_meV_per_atom": 37, "magnetic_order": "none"}, "notes_on_the_results": {"notes": ["Charges from +1 to −1 were calculated, in a supercell of 48 atoms whose images lie 10.5 Å apart. There, at one mean-value k-point, away from Γ, VASP relaxed ten defect structures with PBEsol, and then, with r²SCAN+rVV10, the best at each charge that the defect held. A relaxation stops, often at its first step in the second functional, once it is predicted to gain under 4 meV more in the first or 8 meV in the second, and that gain is counted. One that runs out of steps may have up to 50 meV left. The size correction (after Kumagai and Oba) uses a static permittivity of 18.2, from our DFT code's perturbation theory with r²SCAN. That functional gives this crystal a direct gap of only 0.33 eV, so the permittivity is a rough one, from a coarse k-mesh that avoids the points of high symmetry.", "VASP then ran HSE06 on three of the defect's structures and on the perfect cell, with the atoms held. Those are the states that were stable in r²SCAN or might become so, and the hybrid hasn't tested any other charge. The valence-band top is the perfect cell's highest level, moved by r²SCAN's step from its k-point to the true top, and the gap of 0.8 eV is HSE06's by our DFT code. These values leave out spin–orbit coupling, which narrows the ground state's gap by 0.10 eV.", "As the Fermi level rises through the gap, the defect's charge goes from +1 to −1. (+1/−1) lies 0.18 eV above the valence-band top and 0.59 eV below the conduction-band bottom. It takes more than one electron at once (negative U), and there the charge 0 lies 0.15 eV higher by a hydrogen-like estimate.", "Counting from the valence-band top, the study from r²SCAN+rVV10's energies, in the same gap, has (0/−1) shallow, about 0.026 eV from the valence-band top by a hydrogen-like model.", "At a charge of −1, it has 4 Se at 2.53 Å, where Hg had 4 Se at 2.66 Å. At a charge of +1, it has 4 Se at 2.43 to 2.55 Å, where Hg had 4 Se at 2.66 Å, and lies 0.4 Å off the site, and 2 Se atoms have moved 1.0 Å off their sites, and two Se have formed a bond of 2.42 Å.", "In HSE06 some of the charge is in a band at a charge of 0, so that state is left out.", "A charge of 0 came out stable in r²SCAN, and here its energy is only an estimate, so the level that skips it may be false.", "Another form of this crystal is 1 meV per atom lower, so this one may be unstable to a distortion that this supercell can't hold.", "The remaining notes are on the crystal's structure and ground state.", "In r²SCAN+rVV10, a gap as narrow as this crystal's is often half the real one, or less."], "on_the_method": {"known_error": "Only two deep acceptors' levels were checked, which were 0.06 and 0.13 eV deeper than measured."}}, "run_times": {"this_property": ["Our DFT code, r²SCAN single point, 2 runs (8 atoms): 5 s (54 k-points) and 7 s (256 k-points) on 4 vCPUs (AMD EPYC).", "Our DFT code, r²SCAN single point with band energies, 3 runs (8 atoms, 5×5×5 k-mesh): from 6 s (bands at 2 k-points) to 10 s (bands at 36 k-points) on 4 vCPUs (AMD EPYC), summing to 25 s.", "Our DFT code, HSE06 single point with band energies (8 atoms, 5×5×5 k-mesh, bands at 1 k-point): 47 s on 16 vCPUs (AMD EPYC).", "Our DFT code, r²SCAN single point with band energies (8 atoms, 5×5×5 k-mesh, bands at 4 k-points): 7 s on 4 vCPUs (AMD EPYC).", "Our DFT code, r²SCAN DFPT permittivity and Born charges with their ground state (8 atoms, 32 k-points): 3.6 min on 4 vCPUs (AMD EPYC).", "Our DFT code, r²SCAN DFPT Γ-point phonons with their ground state (8 atoms, 32 k-points): 11 min on 4 vCPUs (AMD EPYC).", "pydefect, finite-size charge corrections, 11 runs: 2 to 3 s each on 4 vCPUs (AMD EPYC), summing to 30 s.", "Its runs, timed or not, include those on the perfect crystal, and the semilocal search for the defect's structures."]}}